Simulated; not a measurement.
{"formula": "TiNi2Ir", "space_group": "P4/mmm", "property": "magnetic ordering temperature, exchange couplings and magnons", "method": {"name": "r²SCAN linear response, with a classical Monte Carlo", "program": "The DFT code and UppASD 6.0.2"}, "notes": ["The spins are turned slightly, with all the electrons free to relax, and the energy is mapped on E = −Σ J e·e over pairs of unit vectors, so a positive J favours parallel spins.", "The Curie–Weiss temperature is much rougher than an ordering temperature, and can have the wrong sign where couplings compete.", "A coupling's neighbours are the number of such pairs that an atom of its first site has, on average.", "The values leave out spin–orbit coupling."], "caution": "Some of these results are doubtful; see the notes after them.", "values": {"curie_temperature_K": 179, "mean_field_temperature_K": 206, "curie_weiss_temperature_K": 206, "model_keeps_the_order": true, "magnon_bandwidth_meV": 534, "spin_wave_stiffness_meV_Å2": 1080, "exchange_stiffness_pJ_per_m": 5.5, "mean_spins_with_what_they_induce_μB": {"Ni": 0.32}, "chief_couplings": [{"pair": "Ni–Ni", "distance_Å": 2.57, "neighbours": 4, "J_meV": 5.16}, {"pair": "Ni–Ni", "distance_Å": 3.64, "neighbours": 2, "J_meV": -2.03}, {"pair": "Ni–Ni", "distance_Å": 3.64, "neighbours": 2, "J_meV": 0.15}, {"pair": "Ni–Ni", "distance_Å": 3.77, "neighbours": 2, "J_meV": 1.63}, {"pair": "Ni–Ni", "distance_Å": 4.56, "neighbours": 8, "J_meV": 1.98}, {"pair": "Ni–Ni", "distance_Å": 5.15, "neighbours": 4, "J_meV": 1.25}, {"pair": "Ni–Ni", "distance_Å": 5.24, "neighbours": 4, "J_meV": 1.88}, {"pair": "Ni–Ni", "distance_Å": 5.24, "neighbours": 4, "J_meV": -0.78}]}, "structure": {"cell": {"a": 3.64, "c": 3.766}, "sites": [["Ti", "1a", 0, 0, 0], ["Ni", "2e", 0, 0.5, 0.5], ["Ir", "1c", 0.5, 0.5, 0]], "relaxed_in": "r²SCAN", "starting_structure": "a calculated one from the Alexandria database"}, "ground_state": {"method": "r²SCAN", "program": "dft", "energy_above_hull_meV_per_atom": 0, "magnetic_order": "ferromagnetic"}, "notes_on_the_results": {"notes": ["In this calculation it is a metal. The moment on Ti (0.14 μB) counts as induced, and not as a spin. Induced moments are by Hirshfeld's partitioning.", "All of one atom's couplings add up to: Ni +53.3 meV. The model fades them out between 12 and 24 Å, and each sum is of the faded ones, though the chief couplings are given whole.", "In the model this order is stable against every small turn, so no spiral, canting or other order lies lower.", "Moments this small change their size as they turn, which the model leaves out, so the temperatures may be wrong by a factor of two or more.", "The magnons are from linear spin-wave theory without anisotropy. The higher magnons would be broadened by the electrons' spin flips. The model holds these small moments at a fixed size, so its magnons may be far off.", "The response is on a k-mesh of 2,000 points, with a smearing of 0.1 eV.", "A metal's distant couplings converge slowly. In our test on 142 metals of up to 16 atoms, by the force theorem, a k-mesh 1.5 times as fine, with the couplings faded out by 36 Å, changed the mean-field temperature by a median 1%. It changed those stiffnesses and magnon speeds that we would give as values by a median 3%, and one in ten by over 14%, and it reversed the order's stability against small turns in 9 of the metals.", "The remaining notes are on the crystal's structure and ground state.", "DFT often gives a metal weak moments that the real one lacks, so this one's may not be real."]}, "run_times": {"this_property": ["r²SCAN single point (4 atoms, 288 k-points, spin-polarised, light settings): 5 s on 4 vCPUs (AMD EPYC).", "r²SCAN single point with exchange couplings (4 atoms, 2,000 k-points, spin-polarised): 6.2 min on 4 vCPUs (Intel Xeon).", "UppASD, classical Heisenberg Monte Carlo temperature scan with the model's ground state and spin waves (2 spins and 2,304 couplings per cell, supercells of some thousands of spins): 5.9 min on 4 vCPUs (Intel Xeon).", "Together these used 49 vCPU-minutes."]}}